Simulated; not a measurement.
{"formula": "C4O4N4Cl2", "space_group": "P2_1/c", "property": "Bader charges", "method": {"name": "r²SCAN+rVV10, with Bader's analysis of the density", "program": "our DFT code", "known_error": "In our tests on over 100 crystals, our DFT code's and VASP's mean charges of an element differed by 0.01 e in the median, and by about 0.3 e at most, in perchlorates, where our DFT code's match a calculation with all the electrons."}, "notes": ["Sites are numbered by element in the order of the structure's list, and are given only where an element's atoms differ by 0.05 e or more.", "A Bader charge is not an oxidation state: in a salt it's usually smaller, and in an alloy it also counts how the atoms share the space.", "Our own script averages the atoms' charges, and gives any maximum of the density on a bond between two like atoms of a non-metal or metalloid to those atoms.", "The remaining notes are on the crystal's structure and ground state.", "In a crystal of molecules, the gap in r²SCAN+rVV10 was typically 35 to 45% narrower than by G₀W₀ in our tests."], "structure": {"cell": {"a": 9.044, "b": 5.974, "c": 15.617, "beta": 114.92}, "sites": [["C", "4e", 0.1985, 0.185, 0.222], ["C", "4e", 0.2019, 0.1057, 0.1374], ["C", "4e", 0.2701, 0.0746, 0.3103], ["C", "4e", 0.2768, 0.6006, 0.6332], ["O", "4e", 0.0774, 0.0808, 0.6007], ["O", "4e", 0.0867, 0.5229, 0.2464], ["O", "4e", 0.4116, 0.7486, 0.8766], ["O", "4e", 0.4116, 0.6015, 0.2264], ["N", "4e", 0.1213, 0.1196, 0.7027], ["N", "4e", 0.1306, 0.245, 0.0669], ["N", "4e", 0.3398, 0.6194, 0.8131], ["N", "4e", 0.3398, 0.7212, 0.7101], ["Cl", "4e", 0.2721, 0.1816, 0.411], ["Cl", "4e", 0.2954, 0.6866, 0.5351]], "relaxed_in": "r²SCAN+rVV10", "starting_structure": "a measured one from the Crystallography Open Database"}, "values": {"mean_charges_e": {"C": 0.69, "O": -0.42, "N": -0.24, "Cl": -0.08}, "charges_of_unlike_sites_e": {"C1": 0.56, "C2": 0.69, "C3": 0.77, "C4": 0.75, "O1": -0.32, "O2": -0.46, "O3": -0.43, "O4": -0.47, "N1": -0.03, "N2": -0.47, "N3": -0.21, "N4": -0.23}, "mean_basin_volumes_Å3": {"C": 7.7, "O": 14.9, "N": 10.2, "Cl": 28.5}}, "ground_state": {"method": "r²SCAN+rVV10", "program": "our DFT code", "energy_above_hull_meV_per_atom": 775, "magnetic_order": "none"}, "run_times": {"this_property": ["Our DFT code, r²SCAN+rVV10 single point with Bader charges (56 atoms, 48 k-points): 58 s on 16 vCPUs (Intel Xeon)."]}}